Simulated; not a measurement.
{"material": "amorphous Si₆₈B₁₇Al₉Ba₆ oxynitride with 21% N", "family": "silicate glasses and oxynitrides", "design": {"base": "Si", "second": "Al", "second_percent": 9, "third": "Ba", "third_percent": 6, "fourth": "B", "fourth_percent": 17, "nitrogen": 21}, "nominal_atomic_percent": {"Al": 3.41, "B": 6.44, "Ba": 2.27, "N": 13.04, "O": 49.05, "Si": 25.78}, "method": "One cell of this glass, which learned potentials quenched from the melt and DFT then relaxed. One cell's values scatter about the glass's. Springs kept the hot anions from pairing. So fast a quench leaves more disorder than a real glass has, and the composition may really crystallise or unmix. VASP then calculated the cells in r²SCAN+rVV10 at one k-point, without spin. A learned potential proposes how the ions follow a strain or a field, and directions in which it slides are pinned. That can leave one cell's modulus a fifth too high. The moduli are Voigt's averages, an upper bound. Neighbours are counted within 1.32 times the cation's usual distance to its three nearest anions, and their means are over the cations. The mean bond length averages each kind of bond's median. The formation energy is from the elements' crystals and molecules, with no correction. The electrons' responses are plain r²SCAN's. The spectrum is of independent electrons on a finer mesh, with the empty bands raised by HSE06's shift. Tauc's line is fitted where α is 30,000 to 200,000 per cm, and no gap is given where it ends well below the cells' lowest transitions. The index is at 633 nm, from ε∞ in a finite field, with that spectrum's dispersion.", "check_against_measurements": {"summary": "Against measurements on dense films and bulk glasses of oxides and oxynitrides, this method's mean error, and its root-mean-square error in a change, were: density 1% low and 5% (45 cases); Young's modulus 18% low and 21% (29 cases); index 1% high and 3% (34 cases); dielectric constant κ 3% low and 37% (76 cases); Tauc gap 13% low and 23% (31 cases, and 1 with no value). Over amorphous materials of all sorts, they were 1% high and 2% for 50 bond lengths, and 1% high and 13% for 53 coordination numbers. No formation energy or thermal conductivity was compared.", "properties": {"density": {"bar": "met", "least_change_taken_as_resolved": "12%"}, "Young's modulus": {"bar": "missed, with an error in a change of 21% (23% among films), against a bar of 11% and 64% for predicting no change", "least_change_taken_as_resolved": "26%"}, "refractive index": {"bar": "missed, with an error in a change of 4.1% among films, against a bar of 3.5% and 19% for predicting no change", "least_change_taken_as_resolved": "7%"}, "dielectric constant κ": {"bar": "missed, with an error in a change of 37% (45% among films), against a bar of 15% and 90% for predicting no change", "least_change_taken_as_resolved": "57%"}, "Tauc gap": {"bar": "missed, with an error in a change of 23%, against a bar of 9% and 39% for predicting no change", "least_change_taken_as_resolved": "26%"}, "mean bond length": {"bar": "missed, with an error in a change of 2.7% among films, against a bar of 2% and 22% for predicting no change", "least_change_taken_as_resolved": "4%"}, "mean coordination number": {"bar": "missed, with an error in a change of 13% (15% among films), against a bar of 10% and 69% for predicting no change", "least_change_taken_as_resolved": "17%"}}}, "caution": "Some of these results are doubtful; see the notes after them.", "atoms_in_the_cell": {"Al": 4, "B": 7, "Ba": 2, "N": 13, "O": 49, "Si": 25}, "density_g_per_cm3": 2.609, "youngs_modulus_gpa": 70.822, "mean_coordination": 3.921, "mean_bond_length_angstrom": 1.742, "formation_energy_ev_per_atom": -2.476, "static_dielectric_constant": 5.658, "refractive_index": 1.599, "tauc_gap_ev": 6.109, "bulk_modulus_gpa": 52.654, "shear_modulus_gpa": 27.755, "electronic_dielectric_constant": 2.517, "hse06_gap_between_levels_at_gamma_ev": 5.301, "failures": [], "structure_from_the_learned_potential": {"cubic_cell_side_angstrom": 11.074, "positions_angstrom": {"Al": [[7.508, 11.025, 6.375], [1.126, 10.845, 7.139], [9.637, 9.991, 4.181], [3.161, 9.36, 3.12]], "B": [[2.079, 10.102, 9.41], [5.185, 3.094, 4.981], [0.042, 3.647, 1.509], [4.734, 6.226, 8.871], [7.553, 5.97, 2.291], [9.235, 7.315, 10.927], [0.54, 1.969, 8.106]], "Ba": [[4.671, 9.648, 6.872], [1.37, 5.009, 10.201]], "N": [[2.498, 6.066, 4.031], [1.636, 9.099, 10.098], [6.239, 3.198, 6.031], [6.244, 9.299, 1.246], [10.765, 2.056, 4.875], [10.801, 1.029, 7.571], [8.707, 8.335, 0.403], [1.557, 2.681, 8.496], [9.653, 7.231, 7.351], [4.149, 7.859, 2.578], [10.404, 3.824, 0.338], [2.471, 0.007, 8.515], [2.075, 9.712, 1.678]], "O": [[9.7, 6.189, 10.466], [0.546, 7.029, 5.619], [6.429, 10.821, 5.037], [7.885, 0.233, 0.576], [10.445, 10.502, 0.876], [1.847, 0.765, 5.888], [1.375, 6.846, 8.076], [6.5, 5.087, 2.431], [1.911, 3.516, 5.314], [2.939, 7.758, 6.303], [3.802, 5.167, 1.896], [7.451, 7.3, 2.66], [1.106, 1.069, 1.361], [6.304, 3.157, 8.772], [7.389, 7.018, 6.494], [0.007, 10.488, 3.358], [1.464, 3.558, 1.489], [2.125, 1.778, 3.527], [3.517, 5.616, 9.004], [3.587, 2.225, 10.054], [4.195, 2.003, 7.559], [8.676, 2.385, 6.665], [9.1, 8.633, 5.06], [3.096, 5.31, 6.582], [5.945, 5.757, 9.221], [5.57, 6.578, 0.621], [8.638, 4.865, 5.784], [9.119, 0.135, 5.53], [5.466, 0.892, 0.083], [9.337, 1.281, 2.531], [3.97, 8.567, 0.002], [2.076, 7.029, 1.137], [5.301, 3.713, 0.416], [7.721, 9.504, 7.178], [4.954, 1.898, 4.398], [8.707, 5.538, 1.716], [6.501, 0.829, 7.494], [4.16, 10.524, 3.917], [8.569, 9.845, 2.632], [10.58, 3.605, 2.786], [4.406, 4.151, 4.635], [3.662, 2.06, 1.556], [7.739, 4.377, 10.661], [8.191, 4.984, 8.247], [4.498, 7.339, 8.076], [1.975, 8.786, 4.223], [6.179, 0.603, 2.541], [8.293, 2.939, 4.143], [0.472, 9.244, 7.101]], "Si": [[2.972, 1.736, 8.638], [5.309, 5.096, 1.314], [3.079, 6.528, 2.455], [9.121, 4.829, 0.304], [6.351, 11.03, 1.071], [5.822, 2.291, 7.482], [4.573, 2.248, 0.248], [9.128, 0.017, 1.557], [8.523, 5.941, 7.002], [5.428, 0.414, 3.955], [0.242, 7.626, 7.109], [6.997, 4.54, 9.239], [2.957, 4.736, 5.083], [9.745, 2.485, 3.546], [5.026, 8.071, 1.134], [1.43, 2.012, 4.943], [7.9, 3.425, 5.645], [1.983, 7.417, 4.991], [2.985, 6.607, 7.566], [8.483, 8.261, 6.496], [2.377, 8.59, 0.453], [7.762, 8.61, 1.735], [9.911, 1.444, 6.188], [2.12, 2.142, 1.978], [0.693, 10.639, 1.865]]}}, "structure_relaxed_by_dft": {"cubic_cell_side_angstrom": 11.061, "positions_angstrom": {"Al": [[7.501, 11.016, 6.368], [1.111, 10.837, 7.139], [9.628, 9.986, 4.186], [3.162, 9.343, 3.117]], "B": [[2.07, 10.091, 9.417], [5.174, 3.087, 4.969], [0.049, 3.637, 1.502], [4.738, 6.226, 8.856], [7.551, 5.964, 2.31], [9.251, 7.316, 10.928], [0.514, 1.973, 8.124]], "Ba": [[4.665, 9.637, 6.837], [1.369, 5.007, 10.193]], "N": [[2.488, 6.051, 4.019], [1.615, 9.066, 10.075], [6.219, 3.202, 6.024], [6.254, 9.277, 1.234], [10.743, 2.065, 4.875], [10.77, 1.027, 7.577], [8.734, 8.329, 0.438], [1.539, 2.686, 8.504], [9.629, 7.222, 7.343], [4.145, 7.84, 2.569], [10.389, 3.808, 0.335], [2.459, 0.012, 8.514], [2.095, 9.717, 1.663]], "O": [[9.699, 6.178, 10.47], [0.532, 7.009, 5.619], [6.456, 10.816, 5.005], [7.889, 0.229, 0.568], [10.447, 10.492, 0.876], [1.83, 0.756, 5.878], [1.37, 6.835, 8.065], [6.495, 5.078, 2.45], [1.9, 3.516, 5.331], [2.926, 7.744, 6.281], [3.798, 5.161, 1.88], [7.451, 7.298, 2.678], [1.106, 1.082, 1.364], [6.294, 3.147, 8.766], [7.362, 7.002, 6.481], [0.012, 10.473, 3.359], [1.479, 3.57, 1.482], [2.124, 1.794, 3.526], [3.516, 5.62, 8.999], [3.582, 2.243, 10.041], [4.169, 2.011, 7.546], [8.651, 2.381, 6.657], [9.084, 8.621, 5.05], [3.117, 5.303, 6.572], [5.949, 5.755, 9.194], [5.589, 6.559, 0.622], [8.636, 4.86, 5.766], [9.118, 0.131, 5.529], [5.456, 0.87, 0.053], [9.326, 1.298, 2.517], [3.974, 8.54, 11.053], [2.065, 7.024, 1.133], [5.309, 3.697, 0.423], [7.706, 9.495, 7.172], [4.947, 1.884, 4.396], [8.702, 5.53, 1.727], [6.471, 0.825, 7.472], [4.168, 10.488, 3.925], [8.564, 9.848, 2.64], [10.58, 3.602, 2.78], [4.387, 4.135, 4.606], [3.669, 2.039, 1.555], [7.726, 4.389, 10.654], [8.188, 4.962, 8.228], [4.489, 7.344, 8.062], [1.957, 8.756, 4.187], [6.159, 0.606, 2.513], [8.267, 2.939, 4.131], [0.464, 9.235, 7.096]], "Si": [[2.95, 1.743, 8.633], [5.314, 5.08, 1.323], [3.065, 6.516, 2.443], [9.112, 4.819, 0.315], [6.35, 11.007, 1.048], [5.797, 2.292, 7.47], [4.575, 2.236, 0.243], [9.129, 0.025, 1.557], [8.509, 5.933, 6.987], [5.431, 0.409, 3.94], [0.228, 7.618, 7.107], [6.993, 4.531, 9.225], [2.949, 4.728, 5.072], [9.727, 2.495, 3.544], [5.034, 8.051, 1.131], [1.42, 2.016, 4.94], [7.878, 3.427, 5.636], [1.961, 7.399, 4.974], [2.982, 6.601, 7.553], [8.459, 8.25, 6.485], [2.373, 8.587, 0.439], [7.769, 8.602, 1.748], [9.898, 1.447, 6.191], [2.129, 2.153, 1.975], [0.708, 10.631, 1.868]]}}, "notes_on_the_results": {"known_limit": "Over the 6 cells of amorphous Si₆₈B₁₇Al₉Ba₆ oxynitride with 21% N, 7 of the 38 B atoms have only two neighbours. The learned potential's fast quench often leaves such atoms, so boron's coordination here, and the properties that depend on it, needn't be a real glass's."}, "run_times": ["melt and quench on the learned potential PET-MAD-S 1.6, 6 runs (98 to 100 atoms): 7,029 to 7,538 s each on 4 vCPUs (AMD EPYC).", "r²SCAN+rVV10 relaxation in VASP, 6 runs (98 to 100 atoms): 407 to 1,077 s each on 16 vCPUs (AMD EPYC, Intel Xeon).", "r²SCAN response to a field in VASP, 4 runs (98 to 100 atoms): 693 to 2,227 s each on 16 vCPUs (AMD EPYC, Intel Xeon).", "r²SCAN+rVV10 force constants in VASP, 4 runs (98 to 100 atoms): 488 to 775 s each on 16 vCPUs (AMD EPYC, Intel Xeon).", "r²SCAN+rVV10 elastic constants in VASP, 6 runs (98 to 100 atoms): 681 to 1,216 s each on 16 vCPUs (AMD EPYC, Intel Xeon).", "HSE06 levels in VASP, 4 runs (98 to 100 atoms): 125 to 272 s each on 16 vCPUs (AMD EPYC).", "r²SCAN optical spectrum in VASP, 4 runs (98 to 100 atoms): 367 to 749 s each on 16 vCPUs (AMD EPYC, Intel Xeon).", "r²SCAN response to a field in VASP (again, by damped steps, as the Born charges had missed their sum rule) (100 atoms): 2,161 s on 16 vCPUs (AMD EPYC)."]}